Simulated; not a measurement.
{"formula": "Ba4Sn2O", "space_group": "P2_1/m", "property": "Seebeck coefficient against doping and temperature", "of": {"carriers": "holes"}, "method": {"name": "Boltzmann equation at a constant relaxation time, on HSE06's bands with spin–orbit coupling, as our own script fitted them to its levels and r²SCAN's", "program": "The DFT code and BoltzTraP2 26.3.1", "known_error": "In our tests on five undoped semimetals at 300 K, it had the wrong sign in two, and missed the measured coefficients by 8 to 79 μV/K, while it gave another, Fe₂VAl, a false gap of about 1 eV. In later tests with the DFT code on ScAs and WSi₂, whose bands overlap by over 1 eV, it had the right signs, and missed their small coefficients by up to 7 μV/K. In our tests on 16 doped crystals with gaps under 1 eV in r²SCAN, it missed 66 measured coefficients by 20 μV/K in the median, and nine in ten by under 70."}, "notes": ["BoltzTraP2 interpolated the bands from 466 k-points that symmetry leaves distinct, and misses further points near the edges by about 2 meV.", "Each mass is that of one parabolic band with as many holes and the same conductivity or Seebeck coefficient. Those are of the holes alone, and count the undoped crystal's own among them.", "While one sign of carrier conducts, the coefficient depends on how the relaxation time changes with energy, and not on its length. The second set of values has scattering in proportion to the density of states, which in doped crystals missed measurements by more, nearly always falling short, and sometimes had the wrong sign. Among undoped semimetals it had the measured sign in CoSi, NbP, NbAs, TaAs and ScAs, but on r²SCAN's bands not in Fe₂VAl.", "Doping only moves the Fermi level in the static crystal's bands, which is crude at 10²¹ per cm³. Phonon drag and polarons are left out, and whether the crystal can be so doped or so heated isn't calculated."], "caution": "Some of these results are doubtful; see the notes after them.", "structure": {"cell": {"a": 8.376, "b": 7.612, "c": 8.923, "beta": 104.19}, "sites": [["Ba", "2e", 0.076, 0.25, 0.377], ["Ba", "2e", 0.5858, 0.25, 0.4387], ["Ba", "4f", 0.2723, 0.0026, 0.0656], ["Sn", "2e", 0.3591, 0.25, 0.7425], ["Sn", "2e", 0.9981, 0.25, 0.7585], ["O", "2e", 0.3152, 0.25, 0.2511]], "relaxed_in": "r²SCAN", "starting_structure": "a calculated one from the Alexandria database"}, "values": {"net_doping_per_cm3": [1e+18, 1e+19, 1e+20, 1e+21], "seebeck_coefficient_microvolt_per_K": {"300 K": [-14, 1, 65, 9], "600 K": [-23, -17, 35, 20], "900 K": [-23, -20, 10, 32]}, "seebeck_coefficient_with_scattering_by_density_of_states_microvolt_per_K": {"300 K": [4, 13, 64, -8], "600 K": [32, 34, 50, -14], "900 K": [36, 37, 42, -13]}, "seebeck_coefficient_by_axis_microvolt_per_K": {"best conducting": {"300 K": [-13, 6, 75, 10], "600 K": [-40, -33, 33, 22], "900 K": [-43, -39, -2, 34]}, "second": {"300 K": [-12, 6, 80, 10], "600 K": [31, 37, 77, 20], "900 K": [50, 52, 71, 32]}, "third": {"300 K": [-19, -15, 5, -55], "600 K": [-65, -66, -55, -48], "900 K": [-93, -93, -91, -26]}}, "conductivity_over_relaxation_time_1e18_per_ohm_m_s": {"300 K": [4.2, 4.2, 6.2, 25], "600 K": [7.8, 7.8, 8.3, 24], "900 K": [11, 11, 11, 23]}, "conductivity_over_relaxation_time_by_axis_1e18_per_ohm_m_s": {"best conducting": {"300 K": [5.4, 5.5, 8.8, 42], "600 K": [12, 12, 12, 40], "900 K": [18, 18, 18, 38]}, "second": {"300 K": [4.3, 4.3, 6.7, 33], "600 K": [7.1, 7.2, 8.7, 31], "900 K": [9.9, 10, 11, 28]}, "third": {"300 K": [3.0, 3.0, 3.2, 0.88], "600 K": [4.5, 4.5, 3.8, 1.2], "900 K": [5.3, 5.2, 4.5, 1.8]}}, "undoped_seebeck_coefficient_microvolt_per_K": {"300 K": -16, "600 K": -24, "900 K": -23}, "undoped_seebeck_coefficient_with_scattering_by_density_of_states_microvolt_per_K": {"300 K": 3, "600 K": 32, "900 K": 36}, "undoped_seebeck_coefficient_by_axis_microvolt_per_K": {"best conducting": {"300 K": -15, "600 K": -41, "900 K": -43}, "second": {"300 K": -14, "600 K": 30, "900 K": 50}, "third": {"300 K": -19, "600 K": -65, "900 K": -93}}, "undoped_conductivity_over_relaxation_time_1e18_per_ohm_m_s": {"300 K": 4.2, "600 K": 7.8, "900 K": 11}, "undoped_conductivity_over_relaxation_time_by_axis_1e18_per_ohm_m_s": {"best conducting": {"300 K": 5.4, "600 K": 12, "900 K": 18}, "second": {"300 K": 4.3, "600 K": 7.1, "900 K": 9.9}, "third": {"300 K": 3.0, "600 K": 4.5, "900 K": 5.3}}, "undoped_carriers_of_each_sign_per_cm3": {"300 K": 3e+19, "600 K": 7.7e+19, "900 K": 1.4e+20}, "fermi_level_below_the_valence_band_top_eV": {"300 K": [0.01, 0.02, 0.07, 0.4], "600 K": [0.02, 0.03, 0.07, 0.39], "900 K": [0.04, 0.04, 0.07, 0.36]}, "conductivity_mass_in_electron_masses": {"300 K": [0.43, 0.44, 0.51, 1.1], "600 K": [0.56, 0.57, 0.6, 1.2], "900 K": [0.69, 0.69, 0.72, 1.3]}, "seebeck_mass_in_electron_masses": {"300 K": [0.85, 0.85, 0.74, 0.31], "600 K": [0.7, 0.7, 0.67, 0.34], "900 K": [0.63, 0.63, 0.61, 0.39]}, "highest_power_factor_over_relaxation_time_1e10_W_per_m_K2_s": {"300 K": 2.8, "600 K": 4.5, "900 K": 4.6}, "doping_at_that_power_factor_per_cm3": {"300 K": 1e+20, "600 K": 3e+20, "900 K": 5e+20}, "seebeck_coefficient_at_that_power_factor_microvolt_per_K": {"300 K": 63, "600 K": 59, "900 K": 53}, "overlap_of_these_bands_eV": 0.04}, "ground_state": {"method": "r²SCAN", "program": "dft", "energy_above_hull_meV_per_atom": 90, "magnetic_order": "none"}, "notes_on_the_results": {"notes": ["The bands are r²SCAN's, corrected by a fit to HSE06's own levels at 47 k-points. Near the edges the fit misses a point that is left out of it by about 17 meV, on average.", "The bands have an overlap of 0.04 eV, against an overlap of 0.04 eV in r²SCAN with spin–orbit coupling. A narrow gap or an overlap can change much with the method, and these results with it. HSE06 was made self-consistent on a thin k-mesh, which can widen a narrow gap by about 0.05 eV.", "Within 0.3 eV of their top, the valence bands have maxima at a point near k = (0, 0, 0.25) (2 valleys). Here k is in the reciprocal axes of the conventional cell. Valleys with a barrier of under 15 meV between them count as one.", "If the real crystal has a gap, even HSE06 may leave it too narrow or closed, since the structure was relaxed without one, which can move the bonds that set it.", "The undoped crystal's own electrons and holes change the coefficient by 10 μV/K or more up to 10²⁰ per cm³ at 300 K, up to 10²⁰ at 600 K and up to 10²⁰ at 900 K, and the second set's often at heavier doping and lower temperature too. Those values, of which some even have their sign reversed, hang on the overlap, and on giving electrons and holes the same relaxation time.", "The undoped values hang on the overlap, and the coefficient above all on the assumption that electrons and holes have the same relaxation time. At 300, 600 and 900 K the two sets disagree even in its sign, so the bands alone don't settle it.", "The values without an axis are for grains of all orientations side by side. In so low a symmetry the axes are the conductivity's principal ones, which are found anew at each doping and temperature. It can conduct under 5% as well along the third as it does at best, so the coefficient there is of little use, and a few carriers of the other sign can set it.", "The highest power factor is sought among the dopings of 10¹⁷ to 10²¹ per cm³ that give the coefficient the carriers' own sign, and leave the Fermi level within 0.5 eV of the overlap. At 300, 600 and 900 K its coefficient is under 100 μV/K in size, so the carriers' own conduction of heat would leave a poor thermoelectric.", "The remaining notes are on the crystal's structure and ground state.", "The ground state's bands, in r²SCAN, touch or overlap only slightly, and that functional can close a real gap."]}, "run_times": {"this_property": ["r²SCAN+SOC single point with band energies, 11 runs (14 atoms, 96 k-points): from 32 s (bands at 5 k-points) to 2.7 min (bands at 70 k-points) on 16 vCPUs (AMD EPYC), summing to 15 min.", "Gaussian-process model of a hybrid's correction to the bands, 4 runs: 2 to 3 s each on 4 vCPUs (Intel Xeon), summing to 10 s.", "HSE06+SOC single point with band energies, 3 runs (14 atoms, 8 k-points, light settings): from 90 s (bands at 12 k-points) to 2.6 min (bands at 18 k-points) on 32 vCPUs (AMD EPYC), summing to 5.9 min.", "BoltzTraP2, band interpolation and Boltzmann transport (14 atoms, 10 bands, 466 irreducible k-points): 11 s on 4 vCPUs (Intel Xeon).", "BoltzTraP2, band interpolation and search for valleys (14 atoms, 10 bands, 466 irreducible k-points): 11 s on 4 vCPUs (Intel Xeon).", "Together these used 7.3 vCPU-hours."]}}